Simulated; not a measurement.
{"formula": "C3H6N10O2", "space_group": "Pc", "property": "spin–orbit splittings at the band edges", "method": {"name": "r²SCAN with spin–orbit coupling", "program": "dft", "known_error": "In our tests on 11 semiconductors with no atom heavier than tellurium, r²SCAN's split-off energies were typically 5% under the measured ones (in Carrier and Wei, arXiv:cond-mat/0403409), while its gaps are usually too narrow, and its spin splittings have had only one test against measurement (Sakano et al., arXiv:1205.3005)."}, "notes": ["The bands, and so the gap, were made self-consistent with spin–orbit coupling, with no atom moved.", "Coordinates of k are in the reciprocal axes of the conventional cell.", "The remaining notes are on the crystal's structure and ground state.", "In a crystal of molecules, the gap in r²SCAN+rVV10 was typically 35 to 45% narrower than by G₀W₀ in our tests."], "structure": {"cell": {"a": 3.443, "b": 9.457, "c": 12.733, "beta": 93.41}, "sites": [["C", "2a", 0, 0.172, 0], ["C", "2a", 0.0916, 0.2233, 0.9013], ["C", "2a", 0.6077, 0.2968, 0.3323], ["H", "2a", 0.4041, 0.0943, 0.3369], ["H", "2a", 0.4285, 0.2515, 0.4776], ["H", "2a", 0.6185, 0.1417, 0.2225], ["H", "2a", 0.6234, 0.4207, 0.4643], ["H", "2a", 0.8206, 0.365, 0.1973], ["H", "2a", 0.8726, 0.484, 0.3049], ["O", "2a", 0.1747, 0.0562, 0.4838], ["O", "2a", 0.9008, 0.0078, 0.126], ["N", "2a", 0.0257, 0.0347, 0.0392], ["N", "2a", 0.2376, 0.149, 0.8187], ["N", "2a", 0.3218, 0.2223, 0.7425], ["N", "2a", 0.4157, 0.275, 0.6689], ["N", "2a", 0.5097, 0.1708, 0.2913], ["N", "2a", 0.5422, 0.326, 0.4318], ["N", "2a", 0.7593, 0.3939, 0.2715], ["N", "2a", 0.8744, 0.3926, 0.995], ["N", "2a", 0.8664, 0.2816, 0.0558], ["N", "2a", 1.0077, 0.3606, 0.8998]], "relaxed_in": "r²SCAN+rVV10", "starting_structure": "a measured one from the Crystallography Open Database"}, "values": {"r²SCAN_gap_without_the_coupling_eV": 2.53, "r²SCAN_gap_with_the_coupling_eV": 2.53, "valence_top_at": "zone-boundary point k = (0.5, 0.5, 0)", "conduction_bottom_at": "zone-boundary point k = (0.5, 0.5, 0)", "valence_spin_splitting_meV": 0, "valence_spin_splitting_coefficient_α_eV_Å": "under 0.05", "conduction_spin_splitting_meV": 0, "conduction_spin_splitting_coefficient_α_eV_Å": "under 0.05"}, "ground_state": {"method": "r²SCAN+rVV10", "program": "dft", "energy_above_hull_meV_per_atom": 379, "magnetic_order": "none"}, "notes_on_the_results": {"notes": ["Without the coupling, neither edge is a threefold level that lies clear of the other bands, so no split-off energy is given.", "Spins at the valence edge: the band's two branches lie within 1 meV of each other. Near the zone-boundary point k = (0.5, 0.5, 0) they have no splitting that is linear in k, or one with a coefficient under 0.05 eV Å.", "Spins at the conduction edge: the band's two branches lie within 1 meV of each other. Near the zone-boundary point k = (0.5, 0.5, 0) they have no splitting that is linear in k, or one with a coefficient under 0.05 eV Å.", "The remaining notes are on the crystal's structure and ground state.", "Its volume ends 5% smaller than in the measured structure from which it began. The calculation leaves out thermal and zero-point expansion."]}, "run_times": {"this_property": ["r²SCAN single point (42 atoms, 24 k-points): 17 s on 4 vCPUs (AMD EPYC).", "r²SCAN single point (42 atoms, 96 k-points): 21 s on 16 vCPUs (AMD EPYC).", "r²SCAN single point with band energies, 2 runs (42 atoms, 24 k-points): 9 s (bands at 17 k-points) and 21 s (bands at 82 k-points) on 16 vCPUs (AMD EPYC).", "r²SCAN+SOC single point with band energies (42 atoms, 24 k-points, with a search for the band edges over many further k-points): 58 s on 16 vCPUs (AMD EPYC).", "Together these used 30 vCPU-minutes."]}}